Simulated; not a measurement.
{"formula": "PtCu2Au5", "space_group": "Pbam", "property": "electric field gradients and quadrupole couplings", "method": {"name": "r²SCAN", "program": "dft", "known_error": "These runs use's own PAW data, which differ from the ground state's."}, "notes": ["The gradients are for atoms at rest. Vzz is the tensor's principal value of largest size. A coupling is the size of eQVzz/h, for the isotope's tabulated quadrupole moment Q (Stone, IAEA, INDC(NDS)-0833, 2021). A site's number counts its element's sites in the structure's order.", "Spin–orbit coupling is left out, which can move the gradients at and beside Pt and Au. In our tests it moved some heavy elements' by next to nothing, and Bi's in Bi₂Se₃ by over half.", "We haven't compared a gradient at Pt with measurement, so the known error doesn't cover it."], "caution": "Some of these results are doubtful; see the notes after them.", "structure": {"cell": {"a": 5.648, "b": 11.279, "c": 3.973}, "sites": [["Pt", "2a", 0, 0, 0], ["Cu", "4h", 0.2445, 0.1211, 0.5], ["Au", "2c", 0, 0.5, 0], ["Au", "4g", 0.0042, 0.2487, 0], ["Au", "4h", 0.2464, 0.8759, 0.5]], "relaxed_in": "r²SCAN", "starting_structure": "a calculated one from the Alexandria database"}, "values": {"sites": {"Pt": {"Vzz_1e21_V_per_m2": -5.77, "asymmetry": 0.23}, "Cu": {"Vzz_1e21_V_per_m2": 0.7, "asymmetry": 0.39, "isotope": "63Cu", "quadrupole_coupling_size_MHz": 3.7, "highest_NQR_line_MHz": 1.89}, "Au1": {"Vzz_1e21_V_per_m2": -9.48, "asymmetry": 0.61, "Vzz_axis": "at 72° to its shortest bond (to Cu)", "isotope": "197Au", "quadrupole_coupling_size_MHz": 125, "highest_NQR_line_MHz": 66.4}, "Au2": {"Vzz_1e21_V_per_m2": -8.16, "asymmetry": 0.48, "Vzz_axis": "at 32° to its shortest bond (to Pt)", "isotope": "197Au", "quadrupole_coupling_size_MHz": 108, "highest_NQR_line_MHz": 56.0}, "Au3": {"Vzz_1e21_V_per_m2": -7.79, "asymmetry": 0.71, "Vzz_axis": "along c", "isotope": "197Au", "quadrupole_coupling_size_MHz": 103, "highest_NQR_line_MHz": 55.6}}}, "ground_state": {"method": "r²SCAN", "program": "dft", "energy_above_hull_meV_per_atom": 26, "magnetic_order": "none"}, "notes_on_the_results": {"notes": ["By Löwdin's projections in the DFT code, Au1's d orbitals hold 9.74 electrons, and dxy + dx²−y² − (dxz + dyz)/2 − dz² is +0.02, with z along the axis of Vzz; Au2's d orbitals hold 9.75 electrons, and dxy + dx²−y² − (dxz + dyz)/2 − dz² is +0.02, with z along the axis of Vzz; Au3's d orbitals hold 9.74 electrons, and dxy + dx²−y² − (dxz + dyz)/2 − dz² is +0.02, with z along the axis of Vzz. These counts move charge from anions to cations, so they compare only between sites with like neighbours, and to about 0.03 electron. A positive imbalance makes Vzz more positive, but uneven p orbitals, which aren't counted, often outweigh it.", "The gradient at Pt is what is left of large parts that cancel.", "The gradient at Au1, Au2 and Au3 is less sure than the known error says. Those of linear gold(I) were 11 to 38% too small, and those of square-planar gold(III) up to 1.9 mm/s off, most of all where the measured one is near zero.", "At Pt and Cu, a coarser mesh of k-points may change the gradient by up to a quarter, or by 0.04 × 10²¹ V/m² where it is small."]}, "run_times": {"this_property": ["r²SCAN single point with electric field gradients (16 atoms, 704 k-points): 2.7 min on 4 vCPUs (Intel Xeon).", "r²SCAN single point with electric field gradients on a coarser k-mesh as a check (16 atoms, 378 k-points): 53 s on 4 vCPUs (Intel Xeon).", "r²SCAN single point (16 atoms, 324 k-points): 31 s on 16 vCPUs (Intel Xeon).", "Together these used 23 vCPU-minutes."]}}